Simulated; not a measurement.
{"formula": "AgSiP", "space_group": "R3m", "property": "Pockels effect", "method": {"name": "r²SCAN perturbation theory for χ⁽²⁾, the Raman tensors, the Born charges and the vibrations at Γ, in a clamped cell at 0 K and at low optical frequency", "program": "The DFT code, with our own scripts for combining those by Veithen, Gonze and Ghosez's formula", "known_error": "In our tests on three crystals whose gaps in r²SCAN are under 1.5 eV, CdSe's r was 0.9 times the measured one, GaAs's 1.4 times, and CuCl's had the wrong sign."}, "notes": ["r is in Voigt's notation, with x along a and z along c. Symmetry gives the entries that aren't listed, and all change sign in the inverted crystal.", "Each largest value is over all polarisations of the light and directions of the field. The field's sense, which isn't given, is the one that makes r positive, and its parts' signs follow that.", "A field E changes the refractive index n by −n³rE/2."], "values": {"largest_r_pm_per_V": 0.72, "largest_n3r_pm_per_V": 26.9, "largest_n3r_over_the_permittivity_along_the_field_pm_per_V": 2.36, "of_the_largest_r": {"light_polarised": "along c", "field": "along c", "electrons_part_pm_per_V": 0.9, "ions_part_pm_per_V": -0.18, "clamped_permittivity_along_the_field": 11.4, "vibrations_that_give_most": [{"frequency_cm-1": 527, "part_pm_per_V": -0.21, "kinetic_energy": "57% on Si and 43% on P"}, {"frequency_cm-1": 277, "part_pm_per_V": 0.03, "kinetic_energy": "38% on P, 35% on Ag and 27% on Si"}]}, "r_pm_per_V": {"r33": 0.72, "r13": 0.34, "r22": -0.3, "r51": -0.02}, "electrons_parts_pm_per_V": {"r33": 0.9, "r13": 0.19, "r22": -0.18, "r51": 0.21}, "ions_parts_pm_per_V": {"r33": -0.18, "r13": 0.15, "r22": -0.12, "r51": -0.23}, "refractive_indices_for_light_polarised": {"across c": 3.485, "along c": 3.345}}, "structure": {"cell": {"a": 3.481, "c": 17.728}, "sites": [["Ag", "3a", 0, 0, 0], ["Si", "3a", 0, 0, 0.1365], ["P", "3a", 0, 0, 0.8626]], "relaxed_in": "r²SCAN", "starting_structure": "a guess, made by putting other elements into another crystal's structure, and relaxing or resizing it with learned potentials"}, "ground_state": {"method": "r²SCAN", "program": "dft", "energy_above_hull_meV_per_atom": 57, "magnetic_order": "none"}, "notes_on_the_results": {"notes": ["The electrons' response keeps r²SCAN's own gap, which is about 1.2 eV on its k-mesh, though a mesh can miss the band edges. The cell is clamped, as above its acoustic resonances, so the part that a piezoelectric strain adds is left out.", "The product n³r is largest for about the same light and field as r.", "The ratio of n³r to the clamped permittivity along the field is largest for about the same light and field as r.", "The remaining notes are on the crystal's structure and ground state.", "At its size, the gap in r²SCAN is typically 20 to 40% too narrow, by our tests, and can be under half the real one."]}, "run_times": {"this_property": ["r²SCAN DFPT Raman tensors and χ⁽²⁾ with their ground state (3 atoms, 7×7×7 k-mesh, 18×18×18 k-mesh for the density and further k-points of its own for the field's response): 9.8 min on 16 vCPUs (Intel Xeon).", "r²SCAN DFPT Γ-point phonons, permittivity and Born charges with their ground state (3 atoms, 392 k-points, 2,646-point k-mesh for the density and further k-points of its own for the field's response): 2.6 min on 4 vCPUs (Intel Xeon).", "Together these used 2.8 vCPU-hours."]}}